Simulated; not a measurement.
{"formula": "HfRu2Zn", "space_group": "P4/mmm", "property": "Bader charges", "method": {"name": "r²SCAN, with Bader's analysis of the density", "program": "our DFT code", "known_error": "In our tests on over 100 crystals, our DFT code's and VASP's mean charges of an element differed by 0.01 e in the median, and by about 0.3 e at most, in perchlorates, where our DFT code's match a calculation with all the electrons."}, "notes": ["A Bader charge is not an oxidation state: in a salt it's usually smaller, and in an alloy it also counts how the atoms share the space.", "Our own script averages the atoms' charges, and gives any maximum of the density on a bond between two like atoms of a non-metal or metalloid to those atoms.", "Electrons between the atoms, as in an electride, count as an atom's unless the density has a maximum there.", "The values leave out spin–orbit coupling."], "structure": {"cell": {"a": 3.188, "c": 5.953}, "sites": [["Hf", "1a", 0, 0, 0], ["Ru", "2h", 0.5, 0.5, 0.2675], ["Zn", "1b", 0, 0, 0.5]], "relaxed_in": "r²SCAN", "starting_structure": "a calculated one from the Alexandria database"}, "values": {"mean_charges_e": {"Hf": 1.59, "Ru": -0.9, "Zn": 0.22}, "mean_basin_volumes_Å3": {"Hf": 12.4, "Ru": 18.3, "Zn": 11.6}}, "ground_state": {"method": "r²SCAN", "program": "our DFT code", "energy_above_hull_meV_per_atom": 88, "magnetic_order": "none"}, "run_times": {"this_property": ["Our DFT code, r²SCAN single point with Bader charges (4 atoms, 3,468 k-points): 21 s on 4 vCPUs (AMD EPYC)."]}}